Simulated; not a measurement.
{"formula": "La6Sb3AsS2", "space_group": "C2/m", "property": "electric field gradients and quadrupole couplings", "method": {"name": "r²SCAN+rVV10", "program": "dft", "known_error": "In our tests on 74 crystals, 83 quadrupole couplings of various elements lay typically 10% from the measured ones, and within 25% four times in five, though small ones can be far off."}, "notes": ["The gradients are for atoms at rest. Vzz is the tensor's principal value of largest size. A coupling is the size of eQVzz/h, for the isotope's tabulated quadrupole moment Q (Stone, IAEA, INDC(NDS)-0833, 2021). A site's number counts its element's sites in the structure's order.", "Spin–orbit coupling is left out, which can move the gradients at and beside Sb. In our tests it moved some heavy elements' by next to nothing, and Bi's in Bi₂Se₃ by over half."], "caution": "Some of these results are doubtful; see the notes after them.", "values": {"sites": {"La1": {"Vzz_1e21_V_per_m2": -5.47, "asymmetry": 0.27, "isotope": "139La", "quadrupole_coupling_size_MHz": 27.2, "highest_NQR_line_MHz": 5.79}, "La2": {"Vzz_1e21_V_per_m2": 1.68, "asymmetry": 0.01, "isotope": "139La", "quadrupole_coupling_size_MHz": 8.36, "highest_NQR_line_MHz": 1.79}, "La3": {"Vzz_1e21_V_per_m2": 5.51, "asymmetry": 0.13, "isotope": "139La", "quadrupole_coupling_size_MHz": 27.5, "highest_NQR_line_MHz": 5.88}, "Sb1": {"Vzz_1e21_V_per_m2": 1.5, "asymmetry": 0.64, "isotope": "121Sb", "quadrupole_coupling_size_MHz": 19.7, "highest_NQR_line_MHz": 5.54}, "Sb2": {"Vzz_1e21_V_per_m2": 1.37, "asymmetry": 0.25, "isotope": "121Sb", "quadrupole_coupling_size_MHz": 18.0, "highest_NQR_line_MHz": 5.32}, "As": {"Vzz_1e21_V_per_m2": 1.19, "asymmetry": 0.88, "Vzz_axis": "at 31° to its shortest bond (to La)", "isotope": "75As", "quadrupole_coupling_size_MHz": 8.96, "highest_NQR_line_MHz": 5.03}, "S": {"Vzz_1e21_V_per_m2": -1.06, "asymmetry": 0.38, "isotope": "33S", "quadrupole_coupling_size_MHz": 1.78, "highest_NQR_line_MHz": 0.91}}}, "structure": {"cell": {"a": 19.272, "b": 4.431, "c": 8.833, "beta": 103.16}, "sites": [["La", "4i", 0.1631, 0, 0.5916], ["La", "4i", 0.1703, 0, 0.0729], ["La", "4i", 0.496, 0, 0.2584], ["Sb", "2a", 0, 0, 0], ["Sb", "4i", 0.3331, 0, 0.6686], ["As", "2c", 0, 0, 0.5], ["S", "4i", 0.3323, 0, 0.1655]], "relaxed_in": "r²SCAN+rVV10", "starting_structure": "a calculated one from the Alexandria database"}, "ground_state": {"method": "r²SCAN+rVV10", "program": "dft", "energy_above_hull_meV_per_atom": 34, "magnetic_order": "none"}, "notes_on_the_results": {"notes": ["At As, a coarser mesh of k-points changes the gradient by 8%.", "By Löwdin's projections, As's p orbital along the axis of Vzz holds 1.31 electrons, and the two across it 1.32 each on average. These counts move charge from anions to cations, so they compare only between sites with like neighbours, and to about 0.03 electron. In our tests an imbalance of under 0.2 electron followed the gradient poorly.", "At La1, La2, La3, Sb1, Sb2 and S, a coarser mesh of k-points may change the gradient by up to a quarter, or by 0.04 × 10²¹ V/m² where it is small.", "Where the asymmetry is near 1, Vzz's sign and axis say little."]}, "run_times": {"this_property": ["r²SCAN+rVV10 single point with electric field gradients, 2 runs (12 atoms): 22 s (288 k-points) and 35 s (588 k-points) on 16 vCPUs (AMD EPYC).", "r²SCAN+rVV10 single point (12 atoms, 288 k-points): 29 s on 16 vCPUs (AMD EPYC).", "Together these used 23 vCPU-minutes."]}}